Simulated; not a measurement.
{"title": "Diffusion of Pd through Al₃Sc, by Al vacancies", "series": ["Guests in Al₃Sc, on the Al site", "Pd in intermetallic compounds, on a host atom's site"], "method": "Plane-wave PAW DFT in our DFT code, in a neutral periodic cell of the ideal crystal, of fixed size, at 0 K, with no zero-point energy or spin–orbit coupling. The learned potential PET-OMat-S 1.0 proposed starting structures, and gives none of the values. r²SCAN relaxed them with quicker settings: a 2×2×2 k-mesh, a smearing of 0.2 eV, coarser grids, larger cores for a host's late metals, and plane waves that fade out around 390 eV. r²SCAN's energies are single points at those structures, on a 6×6×6 mesh (interpolated from a coarser one) with that cutoff at 390 eV and a search for lower electronic and magnetic states, and are extrapolated from a smearing of 0.1 eV to none. PBEsol, RPBE and optB86b-vdW gave single points on the coarse mesh, with spin only where r²SCAN has moments and with those structures stretched to each one's own lattice, and take r²SCAN's correction for the mesh.", "search": "The potential found 14 forms and tried 49 paths between them. r²SCAN then made 14 relaxations, screened the saddles that could matter by single points, and made 5 climbing-image elastic bands, from bent starts. No saddle's vibrations were calculated. The search allows one vacancy, within 5.3 Å of the guest, and at most one host atom on a wrong site, so it leaves out clusters of vacancies. This is diffusion through the perfect lattice, while in a real film grain boundaries are often much faster.", "definitions": "The migration barrier is the highest saddle of the lowest path found on which the guest can travel without end, over the defect's lowest form. The pair has to travel as a whole, so the vacancy must also get round the guest, or leave it and come back. A binding energy is positive where the two attract. The activation energies are the highest saddle over the lone guest on its site, with and without the cost of making the vacancy, and hold at low temperature while few guests are paired. But where a vacancy costs less than the binding energy, most guests on these sites are paired in equilibrium, so the one with equilibrium vacancies counts from the pair, and equals the migration barrier. Clusters aren't allowed for. A guest that prefers another sort of site has to pay that difference too. A removed host atom goes to a reservoir at either of two limits. Each is where the host meets that pure element (face-centred cubic Al; hexagonal close-packed Sc) or, if that comes first, where the other element's vacancies cost nothing. Each method has its own limits, which are named as in r²SCAN. These are outer bounds, which ignore antisites, the host's other compounds and any that the guest would form. A relaxation volume is by how much the defect would swell a free crystal, and directions are on the conventional cell's three axes.", "known_errors": "Against measurements, the main method's activation energies with equilibrium vacancies, taken at a pure element's chemical potential or midway between the two and not at these records' narrower limits, were 51% off on average (2.25 eV, and at worst 101% too high, for Mo in MoSi₂) for 10 cases in TiC, ZrC, NbC, NiAl, MoSi₂, TiSi₂, CoSi₂ and TiN, and 9 were too high. That misses our mark for the values. The other functionals erred alike. The cell's size and the search's limits explain a part. The rest, which wasn't tested, is probably that real samples are off stoichiometry, and diffuse by clusters of defects or along boundaries. So diffusion in a real film may be many decades faster. The barrier wasn't checked apart from the other terms. In tests, a final mesh 1.6 times as dense moved 9 barriers by 0.01 eV on average (0.4% of their size, and 0.03 eV at most), and 21 vacancies' formation energies by 0.03 eV on average (1.4% of their size, and 0.13 eV at most). Cells of twice the size moved 14 barriers by 0.09 eV on average (3.0% of their size, and 0.39 eV at most), and 12 vacancies' formation energies by 0.07 eV on average (2.3% of their size, and 0.29 eV at most). VASP in our DFT code's place moved 7 barriers by 0.01 eV on average (0.3% of their size, and 0.02 eV at most), and 4 vacancies' formation energies by 0.01 eV on average (0.3% of their size, and 0.02 eV at most). The search can miss a lower path or form. Of 53 routes that a test searched again, twice as hard and with other potentials, 4 ended with a saddle or a resting form over 0.1 eV lower, and 2 with one that much higher, by up to 23% of the barrier. Binding energies are less sure in proportion. The denser mesh moved 7 of them by 0.03 eV on average (9% of their size, and 0.06 eV at most), and the larger cells moved 10 by 0.04 eV (10%, and 0.14 eV at most).", "host": {"name": "Al₃Sc", "structure": "Cu₃Au type", "space_group": "Pm-3m (221)", "r²SCAN lattice constants, Å": [4.087, 4.087, 4.087], "r²SCAN bulk modulus, GPa": 94, "supercell": "108 sites, at least 12.26 Å from their images", "formation energy, eV per atom": {"r²SCAN": -0.49, "PBEsol": -0.47, "RPBE": -0.44, "optB86b-vdW": -0.48}, "r²SCAN mean Bader charges, e": {"Al": -0.42, "Sc": 1.25}, "r²SCAN chemical potentials, in eV from the pure elements'": {"Al-rich": {"Al": 0.0, "Sc": -1.97}, "Sc-rich": {"Al": -0.66, "Sc": 0.0}}}, "values": {"migration barrier, eV": {"r²SCAN": 1.3, "PBEsol": 1.38, "RPBE": 1.16, "optB86b-vdW": 1.3}, "vacancy's formation energy, eV": {"against pure Al": {"r²SCAN": 1.51, "PBEsol": 1.57, "RPBE": 1.35, "optB86b-vdW": 1.45}, "Al-rich": {"r²SCAN": 1.51, "PBEsol": 1.57, "RPBE": 1.35, "optB86b-vdW": 1.45}, "Sc-rich": {"r²SCAN": 0.86, "PBEsol": 0.94, "RPBE": 0.76, "optB86b-vdW": 0.81}}, "activation energy with equilibrium vacancies, eV": {"Al-rich": {"r²SCAN": 2.91, "PBEsol": 3.06, "RPBE": 2.6, "optB86b-vdW": 2.87}, "Sc-rich": {"r²SCAN": 2.26, "PBEsol": 2.43, "RPBE": 2.01, "optB86b-vdW": 2.23}}, "binding energy of the lowest pair, eV": {"r²SCAN": -0.1, "PBEsol": -0.1, "RPBE": -0.09, "optB86b-vdW": -0.11}, "activation energy at a fixed concentration of vacancies, eV": {"r²SCAN": 1.4, "PBEsol": 1.49, "RPBE": 1.25, "optB86b-vdW": 1.42}, "r²SCAN binding energy of a pair 5.01 Å apart, eV": -0.1, "the path's highest hop that moves the guest": {"in which": "the guest moves 3.09 Å", "its top over the lowest pair, eV": {"r²SCAN": 1.3, "PBEsol": 1.38, "RPBE": 1.16, "optB86b-vdW": 1.3}}, "directions": "That barrier is for travel in all three dimensions.", "agreement": "r²SCAN, PBEsol, RPBE and optB86b-vdW put the migration barrier from 1.16 to 1.38 eV, a spread of 17% of r²SCAN's value."}, "rates": {"about": "Each is log₁₀ of a rate in s⁻¹, as ν exp(−E/kT) with that functional's energy. ν is 2.4 THz, the frequency in a sine-shaped well of the limiting hop's r²SCAN height, length and mass. That leaves out the entropy and the number of equivalent hops, which can add two or more decades, and an error of 0.1 eV is 0.75 decades at 400 °C.", "one pair's passages over the highest saddle": {"100 °C": {"r²SCAN": -5.2, "PBEsol": -6.3, "RPBE": -3.2, "optB86b-vdW": -5.2}, "400 °C": {"r²SCAN": 2.7, "PBEsol": 2.0, "RPBE": 3.7, "optB86b-vdW": 2.6}, "800 °C": {"r²SCAN": 6.3, "PBEsol": 5.9, "RPBE": 6.9, "optB86b-vdW": 6.3}}}, "the lowest form, in r²SCAN": {"form": "The guest is on a site of Al, 0.02 Å from its centre. Empty site: Al (5.0 Å from the guest).", "guest's nearest atoms' distances, Å": {"Al": [2.79, 2.79, 2.79, 2.8, 2.8, 2.8, 2.81, 2.84], "Sc": [2.95, 2.95, 2.95, 2.96]}, "guest's Bader charge, e": -1.85, "guest's Bader volume, Å³": 24.5, "guest's moment, μB": 0.0, "relaxation volume, Å³": -2.2, "atoms around the guest (x y z from it, Å)": "Al -1.98 0.00 -1.96; Al 0.01 1.99 -1.96; Al 0.01 -1.99 -1.96; Al 2.00 0.00 -1.96; Al 0.02 1.97 1.99; Al -1.97 0.00 1.99; Al 0.04 -1.99 1.99; Al 2.02 0.00 2.00; Sc -2.08 -2.09 0.02; Sc 2.10 -2.08 0.02; Sc -2.08 2.09 0.01; Sc 2.10 2.09 0.02"}, "the highest saddle, in r²SCAN": {"on a hop in which": "the guest moves 3.09 Å", "guest's nearest atoms' distances, Å": {"Al": [2.4, 2.4, 2.49, 2.56], "Sc": [3.01, 3.01]}, "guest's Bader charge, e": -2.39, "guest's Bader volume, Å³": 31.4, "guest's moment, μB": 0.0, "relaxation volume, Å³": 3.5, "atoms around the guest (x y z from it, Å)": "Al -2.30 0.35 0.60; Al 2.30 0.35 0.60; Al 0.00 2.42 0.57; Al 0.00 0.32 2.54; Sc -2.03 -1.69 -1.45; Sc 2.03 -1.69 -1.45; Sc -2.04 2.34 -1.46; Sc 2.04 2.34 -1.46"}, "path": {"about": "Energies here are r²SCAN's with the quicker settings, over form A, which is the lowest with the final ones. These hops can be repeated without end, and each round advances the guest by 2.36 Å along [1 1 -1] on average.", "forms": {"A": {"energy, eV": 0.0, "form": "The guest is on a site of Al, 0.02 Å from its centre. Empty site: Al (5.0 Å from the guest)."}, "B": {"energy, eV": 0.06, "form": "The guest is on a site of Al, 0.06 Å from its centre. Empty site: Al (4.0 Å from the guest)."}, "C": {"energy, eV": 0.18, "form": "The guest is on a site of Al, 0.1 Å from its centre. Empty site: Al (3.0 Å from the guest)."}}, "hops": [{"from": "A", "to": "B", "in which": "an atom of Al moves 2.82 Å", "top, eV": 1.06}, {"from": "B", "to": "A", "in which": "an atom of Al moves 2.82 Å", "top, eV": 1.06}, {"from": "A", "to": "C", "in which": "an atom of Al moves 2.88 Å", "top, eV": 1.2}, {"from": "C", "to": "C", "in which": "the guest moves 3.09 Å", "top, eV": 1.38}, {"from": "C", "to": "C", "in which": "an atom of Al moves 2.64 Å", "top, eV": 0.81}, {"from": "C", "to": "A", "in which": "an atom of Al moves 2.88 Å", "top, eV": 1.2}]}, "run_times": ["r²SCAN relaxation of the perfect supercell, in our DFT code (108 atoms): 33 s on 16 vCPUs (AMD EPYC).", "r²SCAN single points at the full cutoff, on the fine mesh with a search for lower electronic states, and on the coarse mesh, in our DFT code, 7 runs (107 to 108 atoms): 324 to 884 s each on 16 vCPUs (AMD EPYC, Intel Xeon).", "single points in PBEsol, RPBE, optB86b-vdW, in our DFT code, 4 runs (107 to 108 atoms): 71 to 352 s each on 8 vCPUs (AMD EPYC).", "relaxations of a reference crystal or molecule in each functional, in our DFT code, 8 runs (1 to 4 atoms): 5 to 22 s each on 8 vCPUs (AMD EPYC, Intel Xeon).", "a search for forms and paths with the learned potential PET-OMat-S 1.0, which only proposes structures (107 atoms): 348 s on 8 vCPUs (Intel Xeon).", "a stretch of the search for the lowest path, which is many r²SCAN relaxations and elastic bands, in our DFT code (107 atoms): 886 s on 16 vCPUs (AMD EPYC).", "a search for single sites' forms with the learned potential PET-OMat-S 1.0, which only proposes structures, 2 runs (107 to 108 atoms): 32 to 114 s each on 4 vCPUs (Intel Xeon).", "r²SCAN relaxations of one site, in our DFT code, 2 runs (107 to 108 atoms): 39 to 89 s each on 8 vCPUs (AMD EPYC)."]}